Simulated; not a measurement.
{"formula": "Nb7Co6", "space_group": "R-3m", "property": "electron–phonon coupling and superconductivity", "method": {"name": "An attempt at harmonic phonons and their coupling to the electrons by linear response in r²SCAN, without spin–orbit coupling, and then at the isotropic Eliashberg equations, with an assumed μ* of 0.13, the conventional value (arXiv:cond-mat/9604124), which we take at the phonons' root mean square energy", "program": "dft", "known_error": "In our tests on 39 superconductors it gave 0.3 to 5.5 times the measured transition temperature, and typically 1.3 times, on 20 its λ was typically 1.5 times the value inferred from experiment, and a few metals that hardly superconduct, or don't, got transitions of up to 12 K."}, "notes": ["Spin fluctuations are left out, and if they are strong here they would lower the transition, or remove it.", "The remaining notes are on the crystal's structure and ground state.", "r²SCAN puts the magnetic metals Cr, Fe and Co too low in energy beside many of their compounds, so one that has been made can seem unstable, most of all where that element is among its competing phases.", "r²SCAN can give a metal moments that are too large, or that the real one lacks, and can choose the wrong order."], "caution": "Some of these results are doubtful; see the notes after them.", "values": {"electron_phonon_coupling_lambda": null, "superconducting_temperature_K": null}, "structure": {"cell": {"a": 4.969, "c": 26.212}, "sites": [["Nb", "3a", 0, 0, 0], ["Nb", "6c", 0, 0, 0.1653], ["Nb", "6c", 0, 0, 0.3464], ["Nb", "6c", 0, 0, 0.4505], ["Co", "18h", 0.1626, 0.8374, 0.7452]], "relaxed_in": "r²SCAN", "starting_structure": "a calculated one from the Materials Project"}, "ground_state": {"method": "r²SCAN", "program": "dft", "energy_above_hull_meV_per_atom": 41, "magnetic_order": "antiferromagnetic"}, "notes_on_the_results": {"notes": ["No value is given. The ground state has moments, which a run in PBEsol didn't keep, and this calculation is of the crystal without them.", "The run's numbers follow all the same. They may be far off.", "The DFT code relaxed the crystal again in r²SCAN, where its volume is 1.9% smaller. Linear response gave its harmonic phonons and their coupling to the electrons, on a mesh that stands for a supercell 14 Å wide. The electrons' smearing of 0.4 eV, with which the phonons were calculated, can hide a weak charge-density wave. For the sums over the Fermi surface, the phonons and their coupling were interpolated onto a much denser mesh.", "Coupling: λ = 0.67, with 1.00 states per eV per atom at r²SCAN's Fermi level. The phonons that couple have a logarithmic mean of 19.4 meV and a root mean square of 21.4 meV, so λ⟨ω²⟩ = 305 meV². That product goes inversely as the mass of the atoms that move, so it weighs light atoms most, and compares the strength of scattering only between crystals of like masses. The highest phonon is 38.2 meV.", "Phonons under 18.9 meV give half of λ. By wavevector, the 47% of the zone that couples most strongly gives half. The three lowest of the 39 branches give 10%. By the atoms that move, Nb gives 0.41 and Co gives 0.26.", "Transition: the isotropic Eliashberg equations give 4.9 K with an assumed repulsion of μ* = 0.13 at the phonons' root mean square energy, 6.7 K with 0.10 and 3.3 K with 0.16. McMillan's formula gives 5.2 K, and Allen and Dynes's 5.4 K.", "The anisotropic equations, which let the gap vary over the Fermi surface as it can in a clean crystal, and follow the density of states away from the Fermi level, give 5.0 K. At a quarter of that temperature, the middle 90% of the states at the Fermi level have gaps of 0.64 to 0.89 meV, a spread of 32% of their mean.", "The coupling makes the electrons 1 + λ = 1.67 times as heavy, and with that their heat capacity over the temperature is γ = 51.33 mJ/(mol K²) per formula unit. The bands alone give a plasma energy of E = 3.1 eV and a Fermi speed of v = 0.22 × 10⁶ m/s, in the mean over directions. Without defects, the London penetration depth is then ħc√(1 + λ)/E = 83 nm. Mitrović's fit gives a superconducting gap of Δ = 0.755 meV for the isotropic transition, and so a coherence length of ħv/(πΔ(1 + λ)) = 37.3 nm.", "With an eighth of the points on the mesh for the Fermi surface, λ comes out 2% lower, and the transition 0.2 K lower. The full mesh's density of states is within 3% of the converged one. The phonons' own mesh wasn't refined. At q = (0, 0, 1.5) and q = (0.5, 0, 0.5) in the reciprocal axes of the cell that is given, where a distortion would double the primitive cell, the phonons are merely interpolated, so an instability there could be missed.", "The remaining notes are on the crystal's structure and ground state.", "In its magnetic order, a distortion strains the crystal by up to 1.7% and shifts atoms by up to 0.01 Å, which is averaged out in the structure that is given."]}, "run_times": {"this_property": ["r²SCAN single point, 2 runs (13 atoms): 6 s (50 k-points) and 36 s (500 k-points) on 4 vCPUs.", "r²SCAN relaxation (13 atoms, 242 k-points, 6 steps): 16 s on 16 vCPUs (Intel Xeon).", "r²SCAN DFPT electron–phonon coupling with its ground state, Boltzmann resistivity and Eliashberg equations (13 atoms, 128 k-points, 16-point q-mesh, 3,456-point fine k- and q-mesh): 23 min on 60 vCPUs (AMD EPYC).", "Together these used 23 vCPU-hours."]}}